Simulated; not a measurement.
{"formula": "Ba2In2Bi2As", "space_group": "C2/m", "property": "electric field gradients and quadrupole couplings", "method": {"name": "r²SCAN+rVV10", "program": "dft", "known_error": "In our tests on 74 crystals, 83 quadrupole couplings of various elements lay typically 10% from the measured ones, and within 25% four times in five, though small ones can be far off."}, "notes": ["The gradients are for atoms at rest. Vzz is the tensor's principal value of largest size. A coupling is the size of eQVzz/h, for the isotope's tabulated quadrupole moment Q (Stone, IAEA, INDC(NDS)-0833, 2021, and for Bi arXiv:2503.19488). The gradients are calculated with harder PAW data than usual, which can change the gradients at elements other than Bi by about a tenth.", "Spin–orbit coupling is left out, which can move the gradients at and beside In and Bi. In our tests it moved some heavy elements' by next to nothing, and Bi's in Bi₂Se₃ by over half."], "caution": "Some of these results are doubtful; see the notes after them.", "values": {"sites": {"Ba": {"Vzz_1e21_V_per_m2": 2.93, "asymmetry": 0.18, "isotope": "137Ba", "quadrupole_coupling_size_MHz": 16.7, "highest_NQR_line_MHz": 8.39}, "In": {"Vzz_1e21_V_per_m2": -3.2, "asymmetry": 0.3, "isotope": "115In", "quadrupole_coupling_size_MHz": 59.7, "highest_NQR_line_MHz": 9.88}, "Bi": {"Vzz_1e21_V_per_m2": -83.5, "asymmetry": 0.17, "Vzz_axis": "towards a neighbouring Ba", "isotope": "209Bi", "quadrupole_coupling_size_MHz": 852, "highest_NQR_line_MHz": 142}, "As": {"Vzz_1e21_V_per_m2": 19.9, "asymmetry": 0.05, "isotope": "75As", "quadrupole_coupling_size_MHz": 150, "highest_NQR_line_MHz": 74.9}}}, "structure": {"cell": {"a": 13.201, "b": 4.37, "c": 8.644, "beta": 110.48}, "sites": [["Ba", "4i", 0.4947, 0, 0.7285], ["In", "4i", 0.2158, 0, 0.1022], ["Bi", "4i", 0.2106, 0, 0.6151], ["As", "2a", 0, 0, 0]], "relaxed_in": "r²SCAN+rVV10", "starting_structure": "a calculated one from the Alexandria database"}, "ground_state": {"method": "r²SCAN+rVV10", "program": "dft", "energy_above_hull_meV_per_atom": 75, "magnetic_order": "none"}, "notes_on_the_results": {"notes": ["By Löwdin's projections, Bi's p orbital along the axis of Vzz holds 1.37 electrons, and the two across it 0.99 each on average. These counts move charge from anions to cations, so they compare only between sites with like neighbours, and to about 0.03 electron. In our tests such counts followed large changes of a gradient, but not always those of about 10%.", "At Ba, In and As, a coarser mesh of k-points may change the gradient by up to a quarter, or by 0.04 × 10²¹ V/m² where it is small."]}, "run_times": {"this_property": ["r²SCAN+rVV10 single point with electric field gradients, 2 runs (7 atoms, 800 eV cutoff): 51 s (864 k-points) and 1.9 min (1,920 k-points) on 16 vCPUs (AMD EPYC).", "r²SCAN+rVV10 single point (7 atoms, 432 k-points): 16 s on 16 vCPUs (AMD EPYC).", "Together these used 49 vCPU-minutes."]}}